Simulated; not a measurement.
{"formula": "CaBiFeO5", "space_group": "P2_1/c", "property": "altermagnetism and spin splitting", "method": {"name": "r²SCAN+U (U = 2.5 eV on Fe)", "program": "dft", "known_error": "Its classing of a given order agreed with a second analysis for all 137 antiferromagnets in our tests, and r²SCAN overstated the largest splitting by 40% in the one metal that we set against photoemission (Yang et al., arXiv:2405.12575)."}, "notes": ["These values belong to the calculated collinear order, which may well not be the real one, and another order would have others.", "The remaining notes are on the crystal's structure and ground state.", "In our tests on oxides, the gap in r²SCAN with a U missed measured ones by 0.5 eV on average, and was about as often too wide as too narrow.", "r²SCAN+U can choose the wrong magnetic order, or give one to a crystal that really has none."], "caution": "Some of these results are doubtful; see the notes after them.", "values": {"is_altermagnet": true, "largest_spin_moment_within_a_sphere_μB": 3.83, "wave_type": "d", "mean_splitting_in_the_top_1_eV_of_filled_states_eV": 0.011, "mean_splitting_in_the_bottom_1_eV_of_empty_states_eV": 0.039, "largest_splitting_in_those_filled_states_eV": 0.062, "is_clearly_below_other_sorts_of_order": false, "best_other_order_less_best_altermagnet_meV_per_magnetic_atom": 0.1}, "structure": {"cell": {"a": 5.834, "b": 10.418, "c": 8.444, "beta": 106.97}, "sites": [["Ca", "4e", 0.0298, 0.0985, 0.178], ["Bi", "4e", 0.4855, 0.0986, 0.8436], ["Fe", "4e", 0.3883, 0.6181, 0.0605], ["O", "4e", 0.2284, 0.5207, 0.1863], ["O", "4e", 0.2283, 0.7191, 0.5247], ["O", "4e", 0.2858, 0.0449, 0.0136], ["O", "4e", 0.3341, 0.222, 0.3147], ["O", "4e", 0.3492, 0.5469, 0.8448]], "relaxed_in": "r²SCAN+U (U = 2.5 eV on Fe)", "starting_structure": "a calculated one from the Materials Project"}, "ground_state": {"method": "r²SCAN+U", "program": "dft", "energy_above_hull_meV_per_atom": 91, "magnetic_order": "antiferromagnetic"}, "notes_on_the_results": {"notes": ["In the calculated order, spins are parallel out to 4.99 Å, and opposed in all of the Fe–Fe pairs at 5.04 Å and in none at 5.83 Å. The real crystal's pattern can be another.", "It is an altermagnet, of d-wave type. No translation or inversion takes one spin's atoms to the other's, but a twofold screw rotation does. So the two spins' bands are split, with a sign that changes across two surfaces through Γ. Of the orders that were searched, the best that isn't an altermagnet lies within 0.5 meV per Fe of it, which is too close to rank. That compares the best order of each sort on the structure and k-points of the search's rougher runs, and so leaves out what each gains by relaxing. An order that alternates from cell to cell is no altermagnet. For each of the 7 distinct ways to double the cell, the one that is most like this order was also run, with no atom moved from this order's own relaxed structure. The lowest of those, which alternates across the (100) planes, lies within 0.5 meV per Fe of it, which is too close to rank. The energy that is given for the best other order counts the lowest of the doubled cells too.", "The splittings leave out spin–orbit coupling, and are between each band and the same band of the other spin at its k-point. A mean splitting is over a mesh of 251 k-points that is skewed to keep off the planes where symmetry allows no splitting. The largest splitting found in the top 1 eV of the filled states is 0.062 eV, between −0.98 and −0.92 eV from the valence top, at a point near k = (0.09, 0.36, −0.33). Bands are paired in order of energy, which understates a splitting where they cross. Here k is in the reciprocal axes of the conventional cell."]}, "run_times": {"this_property": ["r²SCAN+U single point with band energies (32 atoms, 90 k-points, bands at 125 k-points, spin-polarised): 97 s on 16 vCPUs (AMD EPYC).", "r²SCAN+U single point, 8 runs (spin-polarised): from 27 s (32 atoms, 48 k-points) to 1.8 min (64 atoms, 24 k-points) on 16 vCPUs (AMD EPYC), summing to 8.6 min.", "Together these used 2.7 vCPU-hours."]}}